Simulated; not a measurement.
{"material": "HfO2 with Ca on 6.25% of the cation sites and Mo on 6.25% of the cation sites, stress-free", "series": ["Fluorite oxides with 2 Ca on cation sites and 2 Mo on cation sites, in a cell of 32 formula units, stress-free: the host changes", "HfO2 with 2 X on cation sites and 2 Mo on cation sites, in a cell of 32 formula units, stress-free: the element X changes", "HfO2 with n Ca on cation sites and n Mo on cation sites, in a cell of 32 formula units, stress-free: the number n changes"], "method": "Plane-wave PAW DFT in our DFT code, with static nuclei, in a neutral periodic cell of 32 formula units, Hf28Ca2Mo2O64. Structures were searched with the learned potential PET-MAD, which also proposed the steps, and relaxed on r²SCAN+rVV10's forces at the k-point (¼, ¼, ¼). Values in r²SCAN, PBEsol and LDA are each relaxed again in that functional, on its own lattice, and HSE06's are single points on the r²SCAN+rVV10 structures. Energies, gaps and charges are taken on four k-points that include Γ, after a search for lower electronic states, which also tries spin in the main method, and in the others if the gap is narrow. A gap is between the last filled and the first empty level there, a defect's included. The smooth cutoff is centred at 570 eV, or 510 eV in HSE06. The cell's edges are free and its angles held. The polar phase's long axis is a, its polar and spacer layers alternate along b, and its polar axis is c. Space groups are those of the pure oxides. The starting state was tested for a plateau by relaxing its atoms further, towards 0.001 eV/Å, and then its cell if they moved, and any fall of over 0.5 meV per formula unit was kept. The reversed states and any minimum on a route weren't tested so. The cations are in one fixed quasi-random arrangement. Coordinations are Hoppe's effective ones, with their weighted bond lengths. The dopants' and vacancies' sites aren't searched again in the reversed state, so it can differ in energy. Uniform reversal is a climbing elastic band on which the rows of anions along c are held in step, as is the ions' net shift along a and b. The atoms are otherwise free. A barrier is its top over the starting state. That top wasn't tested for a second unstable direction, so a lower way may lie beside it. The polarisation is half the charge that a reversal moves along c, by Berry phases. Those phases, and the images' and the reversed state's energies, are at (¼, ¼, ¼). The steepest slope is the field along c at which the band's own path would run downhill throughout. Nothing is relaxed in a field, so it only estimates the intrinsic coercive field. Real films switch by nuclei and moving walls, at lower fields. The free path holds no atoms, and its barrier depends on the cell's size. It was searched with PET-MAD, on which its way between the saddles rests. The other methods have only the saddle that is highest in the main one.", "known_errors": ["The checks against measurements give mean differences, for r²SCAN+rVV10 unless another method is named. Our marks were set beforehand. A value's is in brackets, and changes between compositions or stresses have to be within 50% of their size, with 80% going the right way.", "The polarisation by the tetragonal route, against spontaneous ones inferred from Y-doped HfO2 films: 12% off on 3 values (mark 20%). This met our marks.", "That polarisation, against √3 times the remanent one of (111) HfO2 films with Ce, Y or Zr: 2.1 times as large on 5 values (mark 20%); the changes are 46% off; 2 of 2 go the right way. This missed our marks. A remanent value counts only the part of a film that is polar and switches.", "The steepest slope of a uniform reversal's energy against its polarisation, on the route where it's least, against the coercive fields along c of (111) HfO2 films with Ce, Y or Zr: 7.7 times as large on 5 values (mark 50%). This missed our marks. Films switch by nuclei and moving walls.", "Barriers have no measured values. Other dopants weren't checked, nor the effects of vacancies or strain.", "VASP's r²SCAN+rVV10 differs by 4% on 22 barriers (of 74 meV per formula unit on average).", "In undoped crystals, on 24 barriers (of 106 meV per formula unit on average), the differences from the RPA are 5% for r²SCAN+rVV10, 7% for r²SCAN, 5% for PBEsol, 9% for LDA and 12% for HSE06.", "The free path is searched twice, the second time harder, and the lower sound one is kept. ", "Our DFT code warns that the Berry phases' mesh is coarse, but 2×2×4 k-points changed 15 polarisations by 0.3% at most.", "Another quasi-random arrangement of the dopants changed 48 uniform barriers by 11% on average, and 37 meV per formula unit at most."], "doubts": ["Some of these results are doubtful; see the notes after them."], "starting_state": {"r²SCAN+rVV10": {"a_b_c_A": [5.237, 5.027, 5.056], "volume_per_cation_site_A3": 33.28, "by_element": {"Ca": {"coordination": 6.7, "bond_A": 2.291, "bader_charge_e": 1.58}, "Hf": {"coordination": 6.6, "bond_A": 2.127, "bader_charge_e": 2.73}, "Mo": {"coordination": 6.1, "bond_A": 1.962, "bader_charge_e": 2.85}, "O": {"coordination": 3.3, "bond_A": 2.113, "bader_charge_e": -1.33}}, "mean_anion_shifts_from_fluorite_A": {"tetragonal_along_a": 0.353, "polar_along_c": 0.28, "antipolar_along_c": 0.277}}, "gap_eV": {"r²SCAN+rVV10": 2.13, "HSE06": 3.13}}, "uniform_reversal": {"by the tetragonal structure": {"motion": "The threefold oxygens go back through their fluorite sites, and the same layers end polar.", "barrier_meV_per_formula_unit": {"r²SCAN+rVV10": 41.4, "r²SCAN": 35.5, "PBEsol": 39.7, "LDA": 44.1, "HSE06": 27.4}, "HSE06_along_the_band": {"about": "The r²SCAN+rVV10 top is image 8, where the start is 0. HSE06 was run on each inner image whose r²SCAN+rVV10 energy over the start is positive and exceeds 80% of HSE06's at that top, and its highest counts as its top. Its own path wasn't relaxed.", "energy_by_image_meV_per_formula_unit": {"3": 21.5, "4": 27.4, "5": 27.0, "6": 21.6, "7": 25.3, "8": 27.0, "9": 18.9}}, "polarisation_uC_per_cm2": {"r²SCAN+rVV10": 53.4, "r²SCAN": 50.6, "PBEsol": 53.5, "LDA": 56.5}, "steepest_slope_as_a_field_there_and_back_MV_per_cm": {"r²SCAN+rVV10": [9.3, 11.1], "r²SCAN": [7.8, 9.2], "PBEsol": [9.3, 11.0], "LDA": [10.8, 14.0]}, "reversed_state's_energy_meV_per_formula_unit": {"r²SCAN+rVV10": -8.5, "r²SCAN": -8.7, "PBEsol": -8.1, "LDA": -8.0}, "r²SCAN+rVV10": {"band": "It began as a straight one by the undistorted tetragonal structure, since a band by way of the relaxed tetragonal minimum was higher.", "anions'_mean_travel_against_the_cations_A": 0.563, "effective_charge_of_an_anion_over_that_travel_e": -1.97, "images": {"charge_switched_uC_per_cm2": [0.0, 7.5, 15.2, 23.7, 34.2, 43.6, 51.5, 60.7, 71.4, 82.7, 91.5, 99.3, 106.9], "energy_meV_per_formula_unit": [0.0, 6.6, 21.0, 34.1, 39.2, 35.8, 29.6, 36.2, 41.4, 33.6, 15.8, -1.1, -8.5], "largest_force_left_eV_per_A": 0.07}}, "top": {"r²SCAN+rVV10": {"a_b_c_A": [5.245, 5.072, 5.059], "volume_per_cation_site_A3": 33.65, "by_element": {"Ca": {"coordination": 6.9, "bond_A": 2.322, "bader_charge_e": 1.59}, "Hf": {"coordination": 6.2, "bond_A": 2.118, "bader_charge_e": 2.73}, "Mo": {"coordination": 4.7, "bond_A": 1.864, "bader_charge_e": 2.86}, "O": {"coordination": 3.0, "bond_A": 2.096, "bader_charge_e": -1.33}}, "mean_anion_shifts_from_fluorite_A": {"tetragonal_along_a": 0.313, "polar_along_c": -0.09, "antipolar_along_c": -0.102}}, "gap_eV": {"r²SCAN+rVV10": 2.43, "HSE06": 3.44}}}, "with the layers changing roles": {"motion": "The spacer layers turn polar as the polar ones turn into spacers. Halfway is the Pbcn structure, or the tetragonal one where the antipolar shift vanishes.", "barrier_meV_per_formula_unit": {"r²SCAN+rVV10": 63.6, "r²SCAN": 37.8, "PBEsol": 61.4, "LDA": 110.1, "HSE06": 24.6}, "HSE06_along_the_band": {"about": "The r²SCAN+rVV10 top is image 8, where the start is 0. HSE06 was run on each inner image whose r²SCAN+rVV10 energy over the start is positive and exceeds 80% of HSE06's at that top, and its highest counts as its top. Its own path wasn't relaxed.", "energy_by_image_meV_per_formula_unit": {"2": 14.0, "3": 19.8, "4": 11.8, "5": -3.7, "6": -17.7, "7": -1.6, "8": 17.9, "9": 24.6, "10": 16.1}}, "another_way": "In r²SCAN+rVV10 this band keeps an antipolar shift halfway, as the Pbcn structure does. A second band to the same state, begun by the tetragonal structure, has a barrier of 47.4 meV per formula unit. So this route's other values aren't for the lowest way to that state.", "polarisation_uC_per_cm2": {"r²SCAN+rVV10": 53.8, "r²SCAN": 51.0, "PBEsol": 53.9}, "steepest_slope_as_a_field_there_and_back_MV_per_cm": {"r²SCAN+rVV10": [10.7, 11.7], "r²SCAN": [15.4, 13.1], "PBEsol": [10.3, 11.3], "LDA": [15.1, 13.7]}, "reversed_state's_energy_meV_per_formula_unit": {"r²SCAN+rVV10": -3.9, "r²SCAN": -3.9, "PBEsol": -3.7, "LDA": -3.4}, "antipolar_shift_near_halfway_A": {"r²SCAN+rVV10": 0.39, "r²SCAN": 0.4, "PBEsol": 0.39, "LDA": 0.36}, "r²SCAN+rVV10": {"anions'_mean_travel_against_the_cations_A": 0.567, "effective_charge_of_an_anion_over_that_travel_e": -1.97, "images": {"charge_switched_uC_per_cm2": [0.0, 10.4, 22.4, 33.6, 43.6, 50.0, 53.6, 57.1, 63.5, 73.8, 85.3, 97.3, 107.6], "energy_meV_per_formula_unit": [0.0, 11.0, 36.2, 55.9, 61.1, 58.3, 53.7, 59.3, 63.6, 57.9, 37.4, 8.8, -3.9], "largest_force_left_eV_per_A": 0.07}}, "top": {"r²SCAN+rVV10": {"a_b_c_A": [5.52, 5.004, 5.116], "volume_per_cation_site_A3": 35.33, "by_element": {"Ca": {"coordination": 6.2, "bond_A": 2.295, "bader_charge_e": 1.59}, "Hf": {"coordination": 5.7, "bond_A": 2.083, "bader_charge_e": 2.73}, "Mo": {"coordination": 5.1, "bond_A": 1.886, "bader_charge_e": 2.89}, "O": {"coordination": 2.8, "bond_A": 2.067, "bader_charge_e": -1.33}}, "mean_anion_shifts_from_fluorite_A": {"tetragonal_along_a": 0.478, "polar_along_c": -0.062, "antipolar_along_c": 0.304}}, "gap_eV": {"r²SCAN+rVV10": 2.57, "HSE06": 3.58}}}, "across the cation planes": {"motion": "The threefold oxygens go on through a plane of cations, by the Pbcm structure. That moves charge the opposite way to the other two routes.", "barrier_meV_per_formula_unit": {"r²SCAN+rVV10": 145.1, "r²SCAN": 157.6, "PBEsol": 146.1, "LDA": 143.9, "HSE06": 171.9}, "polarisation_uC_per_cm2": {"r²SCAN+rVV10": 67.9, "r²SCAN": 69.9, "PBEsol": 68.0, "LDA": 67.2}, "steepest_slope_as_a_field_there_and_back_MV_per_cm": {"r²SCAN+rVV10": [17.2, 16.7], "r²SCAN": [18.7, 17.5], "PBEsol": [18.6, 17.7], "LDA": [18.2, 18.0]}, "reversed_state's_energy_meV_per_formula_unit": {"r²SCAN+rVV10": 2.6, "r²SCAN": 3.0, "PBEsol": 2.3, "LDA": 1.8}, "r²SCAN+rVV10": {"anions'_mean_travel_against_the_cations_A": 0.699, "effective_charge_of_an_anion_over_that_travel_e": -2.02, "images": {"charge_switched_uC_per_cm2": [0.0, 8.2, 18.5, 31.9, 48.4, 67.1, 86.1, 103.0, 116.8, 127.5, 135.8], "energy_meV_per_formula_unit": [0.0, 9.1, 39.3, 86.6, 129.1, 144.9, 129.6, 90.5, 44.5, 12.3, 2.6], "largest_force_left_eV_per_A": 0.07}}, "top": {"r²SCAN+rVV10": {"a_b_c_A": [5.249, 4.977, 4.98], "volume_per_cation_site_A3": 32.53, "by_element": {"Ca": {"coordination": 6.3, "bond_A": 2.292, "bader_charge_e": 1.58}, "Hf": {"coordination": 6.3, "bond_A": 2.119, "bader_charge_e": 2.71}, "Mo": {"coordination": 5.6, "bond_A": 1.916, "bader_charge_e": 2.84}, "O": {"coordination": 3.0, "bond_A": 2.093, "bader_charge_e": -1.33}}, "mean_anion_shifts_from_fluorite_A": {"tetragonal_along_a": 0.366, "polar_along_c": 0.616, "antipolar_along_c": 0.617}}, "gap_eV": {"r²SCAN+rVV10": 2.14, "HSE06": 3.1}}}}, "easiest_uniform_route": {"r²SCAN+rVV10": "by the tetragonal structure", "r²SCAN": "by the tetragonal structure", "PBEsol": "by the tetragonal structure", "LDA": "by the tetragonal structure", "HSE06": "with the layers changing roles", "note": "r²SCAN+rVV10 counts the second band with the layers changing roles. The other methods have only the first bands."}, "lowest_free_path_found": {"search": "PET-MAD relaxed 14 paths, towards 3 reversed states. The one that was kept, by its r²SCAN+rVV10 top, began as the route by the tetragonal structure, taken as a moving front. It has 2 high summits in PET-MAD, of which r²SCAN+rVV10 refined 1. No path began from the second, lower band with the layers changing roles, which might have led to a lower one.", "barrier_meV_per_formula_unit": {"r²SCAN+rVV10": 28.0, "r²SCAN": 22.7, "PBEsol": 26.9, "LDA": 32.6, "HSE06": 14.4}, "r²SCAN+rVV10": {"barrier_eV_per_cell": 0.9, "barrier_over_the_lowest_uniform_one": 0.68, "rows_of_oxygen_at_the_top": {"under a fifth of the way": 2, "on their way": 6, "over four fifths of the way": 0}}, "top": {"r²SCAN+rVV10": {"a_b_c_A": [5.238, 5.07, 5.067], "volume_per_cation_site_A3": 33.64, "by_element": {"Ca": {"coordination": 7.0, "bond_A": 2.328, "bader_charge_e": 1.59}, "Hf": {"coordination": 6.4, "bond_A": 2.121, "bader_charge_e": 2.73}, "Mo": {"coordination": 4.5, "bond_A": 1.85, "bader_charge_e": 2.85}, "O": {"coordination": 3.0, "bond_A": 2.098, "bader_charge_e": -1.33}}, "mean_anion_shifts_from_fluorite_A": {"tetragonal_along_a": 0.32, "polar_along_c": 0.133, "antipolar_along_c": 0.123}}, "gap_eV": {"r²SCAN+rVV10": 2.36, "HSE06": 3.38}}}, "changes": {"from": "HfO2, stress-free", "the barrier to uniform reversal by the tetragonal structure, in meV per formula unit": {"r²SCAN+rVV10": -44.2, "r²SCAN": -49.1, "PBEsol": -40.1, "LDA": -34.8, "HSE06": -52.8, "methods_agree_on_the_sign": "yes"}, "the barrier to uniform reversal with the layers changing roles, in meV per formula unit": {"r²SCAN+rVV10": -29.2, "r²SCAN": -27.7, "PBEsol": -28.9, "LDA": -24.5, "HSE06": -27.4, "methods_agree_on_the_sign": "yes"}, "the barrier to uniform reversal across the cation planes, in meV per formula unit": {"r²SCAN+rVV10": -22.6, "r²SCAN": -24.4, "PBEsol": -24.4, "LDA": -22.3, "HSE06": -28.2, "methods_agree_on_the_sign": "yes"}, "the barrier on the lowest free path found, in meV per formula unit": {"r²SCAN+rVV10": -32.9, "r²SCAN": -42.7, "PBEsol": -33.1, "LDA": -27.1, "methods_agree_on_the_sign": "yes", "note": "The two paths lead to different reversed states, by different routes, which the methods can rank differently."}, "the polarisation that reverses by the tetragonal structure, in μC/cm²": {"r²SCAN+rVV10": -0.5, "r²SCAN": -1.6, "PBEsol": -0.9, "LDA": -0.4, "methods_agree_on_the_sign": "yes"}, "the polarisation that reverses across the cation planes, in μC/cm²": {"r²SCAN+rVV10": -0.3, "r²SCAN": 0.6, "PBEsol": 0.3, "LDA": -0.2, "methods_agree_on_the_sign": "too close to tell"}}, "r²SCAN+rVV10_structure_at_the_top_by_the_tetragonal_structure": {"cell_A": [[10.49, 0.0, 0.0], [0.0, 10.144, 0.0], [0.0, 0.0, 10.119]], "fractional_positions": {"Ca": "0.9999 0.9953 0.0262; 0.5018 0.5039 0.5269", "Hf": "0.9930 0.0127 0.5188; 0.9906 0.2474 0.2633; 0.0057 0.2470 0.7774; 0.9926 0.4913 0.0222; 0.9997 0.5139 0.5238; 0.9952 0.7564 0.2721; 0.0094 0.7453 0.7801; 0.2642 0.0039 0.2656; 0.2466 0.0049 0.7756; 0.2419 0.2417 0.0203; 0.2405 0.2475 0.5319; 0.2493 0.4953 0.7730; 0.2499 0.7374 0.0277; 0.2309 0.7673 0.5182; 0.4993 0.0038 0.0273; 0.4858 0.0067 0.5270; 0.5126 0.2437 0.2772; 0.5100 0.2478 0.7740; 0.4945 0.4930 0.0201; 0.5144 0.7488 0.2764; 0.7590 0.0015 0.2768; 0.7645 0.0050 0.7783; 0.7403 0.2436 0.0291; 0.7406 0.2434 0.5324; 0.7627 0.5068 0.2788; 0.7595 0.4944 0.7682; 0.7458 0.7487 0.0202; 0.7445 0.7494 0.5241", "Mo": "0.2772 0.5029 0.2772; 0.5108 0.7447 0.7712", "O": "0.1497 0.1154 0.1555; 0.0946 0.1581 0.4086; 0.1425 0.1165 0.6454; 0.1157 0.1268 0.8911; 0.0844 0.3449 0.1196; 0.1804 0.4013 0.3816; 0.0944 0.3670 0.6308; 0.1518 0.3683 0.8841; 0.1713 0.5862 0.1573; 0.0976 0.6487 0.4046; 0.1559 0.6211 0.6469; 0.1000 0.6188 0.9081; 0.1108 0.8325 0.1369; 0.1507 0.9009 0.3910; 0.0804 0.8629 0.6291; 0.1720 0.8530 0.8760; 0.3980 0.1363 0.1478; 0.3523 0.1342 0.3996; 0.3912 0.1421 0.6492; 0.3568 0.1016 0.9064; 0.3314 0.3977 0.1293; 0.4180 0.3981 0.3526; 0.3427 0.3887 0.6358; 0.3997 0.3574 0.8952; 0.4094 0.6329 0.1460; 0.3443 0.6351 0.3860; 0.4024 0.6602 0.6634; 0.3480 0.6047 0.9044; 0.3491 0.8892 0.1240; 0.4052 0.8794 0.3849; 0.3288 0.9049 0.6242; 0.4219 0.8565 0.8759; 0.6395 0.1067 0.1494; 0.6014 0.1199 0.4052; 0.6392 0.1059 0.6502; 0.6058 0.1262 0.9022; 0.5833 0.3490 0.1252; 0.6722 0.3564 0.3756; 0.6100 0.3573 0.6460; 0.6518 0.3826 0.8932; 0.6576 0.6056 0.1364; 0.6163 0.6266 0.3914; 0.6550 0.6318 0.6636; 0.5876 0.6353 0.8963; 0.5939 0.8553 0.1281; 0.6536 0.8717 0.3890; 0.5738 0.8547 0.6388; 0.6594 0.8697 0.8806; 0.8780 0.1302 0.1555; 0.8500 0.1316 0.4033; 0.8947 0.1382 0.6496; 0.8536 0.1395 0.8953; 0.8390 0.3801 0.1365; 0.9273 0.3995 0.3759; 0.8481 0.3915 0.6244; 0.9043 0.3835 0.8804; 0.9115 0.6190 0.1529; 0.8553 0.6376 0.4012; 0.9018 0.6377 0.6478; 0.8472 0.6235 0.8993; 0.8426 0.8667 0.1446; 0.9074 0.8945 0.3793; 0.8278 0.9022 0.6163; 0.9022 0.8775 0.8684"}}, "notes_on_the_results": {"doubts": ["In LDA the band with the layers changing roles turns sharply at its highest image, which thus wasn't climbing when the band ended. So that barrier is only that image's height, and may be no saddle's.", "On the free path HSE06 has only a point at the r²SCAN+rVV10 top, and is much lower there. Its own top may lie elsewhere on that path and be higher.", "The free path's top lies at 0.32 eV a cell in PET-MAD and 0.89 in r²SCAN+rVV10, where an atom has moved 0.28 Å from the path. So the search is a poor guide here, and it wasn't tested that this saddle still joins the two states."]}, "run_times": ["tighter r²SCAN+rVV10 relaxations of the phases in our DFT code, 13 runs (96 atoms): 55 to 788 s each on 8 vCPUs (AMD EPYC, Intel Xeon).", "one route's r²SCAN+rVV10 relaxations and elastic bands in our DFT code, with starts and steps from PET-MAD, 5 runs (96 atoms): 740 to 2,738 s each on 8 vCPUs (AMD EPYC, Intel Xeon).", "a search for paths with PET-MAD, and its r²SCAN+rVV10 saddles in our DFT code, 2 runs (96 atoms): 1,337 to 3,438 s each on 16 vCPUs (AMD EPYC, Intel Xeon).", "r²SCAN+rVV10 single points in our DFT code, with a search for lower electronic states and Bader charges (96 atoms): 2,920 s on 8 vCPUs (Intel Xeon).", "the phases, bands and saddle relaxed again in r²SCAN, in our DFT code, with steps from PET-MAD (96 atoms): 3,056 s on 8 vCPUs (AMD EPYC).", "tighter r²SCAN relaxations of the phases in our DFT code (96 atoms): 860 s on 8 vCPUs (Intel Xeon).", "r²SCAN single points in our DFT code, with a search for lower electronic states (96 atoms): 1,259 s on 8 vCPUs (Intel Xeon).", "the phases, bands and saddle relaxed again in PBEsol, in our DFT code, with steps from PET-MAD (96 atoms): 2,232 s on 8 vCPUs (Intel Xeon).", "tighter PBEsol relaxations of the phases in our DFT code (96 atoms): 513 s on 8 vCPUs (Intel Xeon).", "PBEsol single points in our DFT code, with a search for lower electronic states (96 atoms): 277 s on 8 vCPUs (AMD EPYC 9755).", "the phases, bands and saddle relaxed again in LDA, in our DFT code, with steps from PET-MAD (96 atoms): 1,800 s on 8 vCPUs (Intel Xeon).", "tighter LDA relaxations of the phases in our DFT code (96 atoms): 644 s on 8 vCPUs (Intel Xeon).", "LDA single points in our DFT code, with a search for lower electronic states (96 atoms): 696 s on 8 vCPUs (Intel Xeon).", "HSE06 single points in our DFT code, with a search for lower electronic states, 3 runs (96 atoms): 69 to 86 s each on one H100.", "r²SCAN+rVV10 single points in our DFT code, with a search for lower electronic states and Berry phases (96 atoms): 2,569 s on 8 vCPUs (AMD EPYC).", "r²SCAN single points in our DFT code, with a search for lower electronic states and Berry phases (96 atoms): 3,084 s on 8 vCPUs (Intel Xeon).", "PBEsol single points in our DFT code, with a search for lower electronic states and Berry phases (96 atoms): 698 s on 8 vCPUs (AMD EPYC).", "LDA single points in our DFT code, with a search for lower electronic states and Berry phases (96 atoms): 628 s on 8 vCPUs (AMD EPYC).", "r²SCAN+rVV10 single points in our DFT code, with a search for lower electronic states, 3 runs (96 atoms): 242 to 687 s each on 8 vCPUs (AMD EPYC, Intel Xeon)."]}